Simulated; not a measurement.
{"formula": "ScMgGaAl", "space_group": "Pmmm", "property": "Bader charges", "method": {"name": "r²SCAN, with Bader's analysis of the density", "program": "our DFT code", "known_error": "In our tests on over 100 crystals, our DFT code's and VASP's mean charges of an element differed by 0.01 e in the median, and by about 0.3 e at most, in perchlorates, where our DFT code's match a calculation with all the electrons."}, "notes": ["A Bader charge is not an oxidation state: in a salt it's usually smaller, and in an alloy it also counts how the atoms share the space.", "Our own script averages the atoms' charges, and gives any maximum of the density on a bond between two like atoms of a non-metal or metalloid to those atoms.", "Electrons between the atoms, as in an electride, count as an atom's unless the density has a maximum there."], "values": {"mean_charges_e": {"Sc": 1.29, "Mg": 1.48, "Ga": -1.7, "Al": -1.07}, "mean_basin_volumes_Å3": {"Sc": 12.5, "Mg": 6.5, "Ga": 28.2, "Al": 25.6}}, "structure": {"cell": {"a": 4.117, "b": 4.198, "c": 4.213}, "sites": [["Sc", "1a", 0, 0, 0], ["Mg", "1g", 0, 0.5, 0.5], ["Ga", "1f", 0.5, 0.5, 0], ["Al", "1d", 0.5, 0, 0.5]], "relaxed_in": "r²SCAN", "starting_structure": "a calculated one from the Alexandria database"}, "ground_state": {"method": "r²SCAN", "program": "our DFT code", "energy_above_hull_meV_per_atom": 28, "magnetic_order": "none"}, "run_times": {"this_property": ["Our DFT code, r²SCAN single point with Bader charges (4 atoms, 2,904 k-points): 22 s on 4 vCPUs (AMD EPYC)."]}}